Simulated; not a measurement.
{"material": "amorphous Si₅₉Ca₁₈P₁₇Al₆ oxide", "nominal_atomic_percent": {"Al": 2.09, "Ca": 6.26, "O": 65.22, "P": 5.91, "Si": 20.52}, "how_its_cells_were_made": "The learned potential PET-MAD-S 1.6 cooled 6 melts of about 101 atoms (starting temperature 3700 to 4400 K) at 82 to 97 K/ps, with its pressure corrected to DFT's, to 45% of their starting temperature, and then to 300 K in a few ps. VASP, in r²SCAN+rVV10 without spin, then relaxed each glass's atoms and volume at 0 K. Springs kept the hot anions from pairing. So fast a quench leaves more disorder than a real glass has, and the composition may really crystallise or unmix.", "cells": 6, "density": {"method": "The volume that VASP's r²SCAN+rVV10 gave after the learned potential's quench.", "known_error": "It was 4% from the measured density (root mean square) in 45 oxide glasses and dense films.", "g_per_cm3": 2.5}, "thermal_conductivity": {"method": "Calculated by the harmonic theory of Allen and Feldman, in r²SCAN+rVV10 without spin, by our plane-wave PAW DFT code. That relaxed each cell's atoms again at its volume, to 0.003 eV/Å, and found its force constants by perturbation theory, at 500 eV and Γ. They were interpolated to 4×4×4 wavevectors, with the long-ranged forces of the Born charges. A mode's diffusivity sums its couplings to the others by the heat flux, and we gave that sum's delta function a Gaussian's standard deviation of 1.4 to 1.5 meV, which is four spacings of the lower half of the modes. The modes have Bose–Einstein statistics, and the structure is frozen at every temperature. Anharmonicity, the long free paths of sound waves, any electrons' heat and a film's interfaces are left out.", "known_error": "It usually reads low, and it failed its check on films. For about 55 bulk oxide glasses at room temperature, it gave a median 0.8 of the measured value, and 0.65 to 1.1 for eight in ten. About a quarter of those were measured as diffusivities, which we multiplied by our own heat capacities. For 19 oxide and nitride films the median was 0.8 too, but that range was 0.5 to 1.6, and it predicted the changes between one laboratory's films no better than assuming none. In–Zn and In–Ga–Zn oxides read 0.45 to 0.75, and no oxide of Hf or Zr could be checked. Other temperatures are nearly unchecked, and the cold values can be much lower still, as Si₃N₄'s was at 100 K.", "numerical_tests": "In tests on three to fourteen oxide cells each, other k-points, a higher cutoff or HSE06 moved the value at 300 K by under 2%. Twice the atoms moved Al₂O₃'s by 2%, and SiO₂'s by −1 ± 8%. VASP's force constants, with our own sum, agreed within 3% in two cells.", "at_300_k_w_per_m_k": 0.78, "its_standard_error_over_the_cells": 0.03, "by_cell_at_300_k_w_per_m_k": {"1": 0.691, "2": 0.878, "3": 0.804, "4": 0.791, "5": 0.805, "6": 0.712}, "thermal_diffusivity_at_300_k_mm2_per_s": 0.426, "by_temperature_w_per_m_k": {"100 K": 0.41, "150 K": 0.555, "200 K": 0.655, "250 K": 0.726, "300 K": 0.78, "400 K": 0.855, "500 K": 0.903, "600 K": 0.935}}, "minimum_thermal_conductivity": {"method": "Cahill and Pohl's formula, for comparison, with the speeds of sound from Voigt's averages of VASP's r²SCAN+rVV10 elastic constants. For those a learned potential proposed how the ions follow a strain.", "known_error": "For about 75 oxides and nitrides, the value at 300 K was a median 1.0 times the measured one, and 0.7 to 1.6 for eight in ten. Such cells' Young's moduli average about a fifth under the measured ones, so the speeds are probably a tenth low.", "longitudinal_and_transverse_speeds_km_per_s": [5.3, 3.07], "at_300_k_w_per_m_k": 0.97, "at_high_temperature_w_per_m_k": 1.1}, "thermodynamics": {"method": "Our harmonic sums over the same r²SCAN+rVV10 modes of our DFT code, at constant volume.", "known_error": "They weren't checked against measurements. They leave out anharmonicity, expansion, the glass transition and the configurational entropy.", "heat_capacity_j_per_g_k": {"100 K": 0.28, "150 K": 0.428, "200 K": 0.549, "250 K": 0.649, "300 K": 0.732, "400 K": 0.857, "500 K": 0.942, "600 K": 1.0}, "vibrational_entropy_at_300_k_j_per_k_and_mole_of_atoms": 15.5, "zero_point_energy_mev_per_atom": 98.5}, "vibrations": {"method": "Our sums over the same harmonic r²SCAN+rVV10 modes and Allen–Feldman diffusivities of our DFT code, with the cells pooled. A participation ratio is 1 where all atoms share a mode's energy equally.", "known_error": "They weren't checked against measurements. In four cells of various glasses, VASP's wavenumbers agreed within about 5 cm⁻¹ (root mean square). So small a cell describes the lowest band poorly, and overstates a localised mode's participation ratio.", "columns": ["per cent of the modes", "their mean diffusivity in mm²/s", "per cent of the conductivity at 300 K", "their mean participation ratio at Γ", "per cent of the infrared intensity at Γ, by the Born charges of every cell"], "by_wavenumber_per_cm": {"0 to 100": [7.1, 0.791, 21.0, 0.43, 0.3], "100 to 200": [13.5, 0.577, 28.3, 0.42, 1.7], "200 to 300": [12.6, 0.465, 19.8, 0.43, 2.9], "300 to 400": [12.3, 0.35, 13.0, 0.44, 4.8], "400 to 500": [11.6, 0.273, 8.3, 0.43, 10.6], "500 to 600": [7.0, 0.204, 3.2, 0.34, 4.3], "600 to 700": [4.6, 0.237, 1.9, 0.32, 2.7], "700 to 800": [6.1, 0.213, 1.9, 0.26, 5.3], "800 to 900": [3.9, 0.103, 0.5, 0.16, 4.2], "900 to 1000": [4.0, 0.085, 0.3, 0.09, 16.1], "1000 to 1100": [8.1, 0.186, 0.9, 0.19, 26.9], "1100 to 1200": [6.1, 0.241, 0.7, 0.18, 13.7], "1200 to 1300": [2.8, 0.204, 0.2, 0.09, 5.9], "1300 to 1400": [0.3, 0.049, 0.0, 0.03, 0.5]}}, "dielectric_response": {"method": "Perturbation theory in r²SCAN+rVV10 by our DFT code, on a shifted 2×2×2 mesh, with the ions' part from the harmonic modes at Γ. One soft mode can dominate that part in a cell, so these are medians over every cell.", "known_error": "These weren't themselves checked against measurements. In 356 oxide cells both constants were a median 2% above those of a method in VASP, whose static constant erred by about 25% against measured oxides. That one was 1.6 to 1.8 times too high for five of nine films with much La or Zr, and only 0.4 to 0.6 of the four highest measured constants, those of Nb₂O₅, SrTa₂O₆, LaLuO₃ and a bismuth borate.", "electronic_dielectric_constant": 2.35, "static_dielectric_constant": 5.73, "mean_born_charges_e": {"Al": 2.75, "Ca": 2.38, "O": -1.64, "P": 3.39, "Si": 3.22}}, "run_times": ["r²SCAN+rVV10 relaxation, perturbation theory with a field and Allen–Feldman sums in our DFT code, 6 runs (98 to 103 atoms): 434 to 544 s each on 16 vCPUs (AMD EPYC)."]}